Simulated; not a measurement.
{"formula": "TlSbS2", "space_group": "P-1", "property": "Bader charges", "method": {"name": "r²SCAN+rVV10, with Bader's analysis of the density", "program": "our DFT code", "known_error": "In our tests on over 100 crystals, our DFT code's and VASP's mean charges of an element differed by 0.01 e in the median, and by about 0.3 e at most, in perchlorates, where our DFT code's match a calculation with all the electrons."}, "notes": ["A Bader charge is not an oxidation state: in a salt it's usually smaller, and in an alloy it also counts how the atoms share the space.", "Our own script averages the atoms' charges, and gives any maximum of the density on a bond between two like atoms of a non-metal or metalloid to those atoms.", "The values leave out spin–orbit coupling.", "The remaining notes are on the crystal's structure and ground state.", "The gap in r²SCAN+rVV10 is typically 20 to 30% too narrow, by our tests."], "values": {"mean_charges_e": {"Tl": 0.62, "Sb": 1.2, "S": -0.91}, "mean_basin_volumes_Å3": {"Tl": 28.3, "Sb": 23.5, "S": 27.6}}, "structure": {"cell": {"a": 6.148, "b": 6.319, "c": 11.78, "alpha": 101.37, "beta": 97.6, "gamma": 104.03}, "sites": [["Tl", "2i", 0.0606, 0.3087, 0.1613], ["Tl", "2i", 0.3987, 0.7169, 0.5841], ["Sb", "2i", 0.095, 0.2168, 0.6556], ["Sb", "2i", 0.468, 0.7854, 0.0939], ["S", "2i", 0.0877, 0.1824, 0.4058], ["S", "2i", 0.1271, 0.2134, 0.8803], ["S", "2i", 0.4863, 0.8125, 0.8613], ["S", "2i", 0.499, 0.7795, 0.3251]], "relaxed_in": "r²SCAN+rVV10", "starting_structure": "a measured one from the Crystallography Open Database"}, "ground_state": {"method": "r²SCAN+rVV10", "program": "our DFT code", "energy_above_hull_meV_per_atom": 0, "magnetic_order": "none"}, "run_times": {"this_property": ["Our DFT code, r²SCAN+rVV10 single point with Bader charges (16 atoms, 108 k-points): 19 s on 16 vCPUs (AMD EPYC)."]}}